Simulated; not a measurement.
{"step": "CH2C(C)CH* → CH2CC* + CH*", "face": "tetragonal MoSi₂(112)", "about": "Part of a network of reactions for the thermal atomic layer deposition of MoSi2 on itself. The slab was cut from the crystal at rev-vdW-DF2's lattice (a = 3.215, c = 7.867 Å), and is 8.3 Å thick, with its lowest 57% of atoms held and Si outermost. In rev-vdW-DF2 it had the lowest surface energy of 19 endings of 9 low-index faces that aren't polar, each in its smallest cell, at chemical potentials midway between those of the film's equilibria with its two neighbouring solids. In rev-vdW-DF2's tests of this slab with Cl, CO and an adatom, a finer k-mesh than the energies' moved an energy of adsorption by up to 0.02 eV (1.8%), a wider cell (where the site was the same) by 0.03 eV (2.3%), and more held layers by 0.09 eV (7.4%), where the percentages are of those energies' mean size. Its outer atoms shift off their symmetric places, in patterns that lie within 0.02 eV a cell of one another. The film is taken to be this form of the crystal, though it may grow in another, or be amorphous.", "method": "Plane-wave PAW DFT in our DFT code. rev-vdW-DF2 made the structures and vibrations, from starts that learned potentials proposed, and r²SCAN+rVV10, optB88-vdW and RPBE are single points on those structures. optB88-vdW is close kin to rev-vdW-DF2, so their agreement shows little, and RPBE has no dispersion, so it binds large fragments too weakly. A star marks what is adsorbed. Each fragment is alone in its cell on a clean face, where a film that grows is crowded and rough. Energies are electronic, with no zero-point energy unless they say so. The slab is Mo24Si60, with its lowest 48 atoms held, in a cell of 1.24 nm² by 25 Å, with a dipole correction. Its k-mesh is 2×2 shifted for structures and 3×3 for energies, which are extrapolated from a Gaussian smearing of 0.2 eV. Each energy had a search for lower electronic states. rev-vdW-DF2's also tested for a magnet, and the other methods have spin only where it found one. Wavenumbers are with the slab held still, so by the reduced mass the stretch of a bond to one of its atoms is too low, by up to about half where that atom is much the lighter. Reactants and products are each at their lowest found, and apart, from runs that aren't among those timed here. Atoms count as bonded within 1.22 times the sum of their covalent radii plus 0.1 Å, and hollows of different stacking aren't told apart.", "search": "The learned potential PET-MAD began 18 scans and 40 guesses with the bonds half made, and refined the lowest, which it also tried at 24 other places. Another learned potential climbed from 32 copies of the lowest tops. DFT tried 3 of the lowest paths, and a lower one may exist. Moves between sites and conformers are taken to be faster than the step. One calculator jumped between all these structures, which is the likely cause of any warning on its trajectory's energy.", "known_errors": ["Against 15 barriers of small molecules on Ru, Rh, Ir and NiAl, derived from measurements (three are those of functionals that match molecular beams, one of them RPBE), the mean absolute error was 0.41 eV (46% of the mean size) in rev-vdW-DF2, 0.50 (55%) in r²SCAN+rVV10, 0.35 (39%) in optB88-vdW and 0.16 (18%) in RPBE. On average rev-vdW-DF2 put the 7 from the gas 0.56 eV (77%) too low, the 5 splittings on the surface 0.29 eV (31%) too low and the 3 recombinations 0.28 eV (22%) too high. In rev-vdW-DF2, 29 differences between them of over 0.2 eV (0.87 on average) were 58% off, and 86% had the right sign. So rev-vdW-DF2 missed our pass mark (0.2 eV and 25%, with differences under 50% off and 85% right in sign). RPBE met it. Trends between faces are barely tested. No measured case had a halogen, a precursor or a large ligand, or was on Mo or a silicide.", "A random 162 steps were searched again on PET-MAD alone, about three times as hard and from another seed. In rev-vdW-DF2 its top was over 0.1 eV lower (about 14% of a typical barrier) in 24, and that much higher in 11. Only 10 of the lower ones were converged saddles that lead to the products, and those were at most 0.5 eV lower.", "As a test of the program alone, VASP made r²SCAN+rVV10 single points on the same structures for 1099 steps of smaller fragments without spin. Its barriers differed from our DFT code's by a mean 0.004 eV (0.6% of their mean size), and by at most 0.03."], "outcome": "The top is a saddle that was converged on DFT's forces, with a negative curvature along its mode. DFT relaxations from its two sides gave the structures before and after it. Those could stop at 0.05 eV/Å, so either may be a shelf and no true minimum.", "top_above_the_reactants_eV": {"rev-vdW-DF2": 2.11, "r²SCAN+rVV10": 2.21, "optB88-vdW": 2.08, "RPBE": 2.04, "range": "0.17 eV, 8% of their mean size (0.13 eV without RPBE)"}, "reaction_energy_eV": {"rev-vdW-DF2": 0.56, "r²SCAN+rVV10": 0.52, "optB88-vdW": 0.54, "RPBE": 0.44, "range": "0.12 eV, 23% of their mean size (0.04 eV without RPBE)", "signs": "agree"}, "rates": {"about": "By transition-state theory, at kT/h over the highest in free energy of the top and the two sides, with no tunnelling, diffusion or count of equivalent paths. Where two fragments meet, a constant is per site, and is to be multiplied by both coverages. The adsorbate's atoms vibrate harmonically on a rigid slab, with imaginary modes and those under 50 cm⁻¹ raised to that, which understates the entropy of what is loosely bound.", "°C": [200, 300, 400], "forward": {"rev-vdW-DF2_zero_point_change_to_the_top_eV": -0.13, "rev-vdW-DF2_prefactor_over_the_top_at_300_°C_per_s": "2.1e+13", "log10_rate_constant_per_s": {"rev-vdW-DF2": [-8.0, -4.2, -1.5], "r²SCAN+rVV10": [-9.0, -5.0, -2.2], "optB88-vdW": [-7.6, -3.8, -1.2], "RPBE": [-7.1, -3.5, -0.9], "range": [1.9, 1.5, 1.3], "range_without_RPBE": [1.4, 1.2, 1.0]}}, "backward": {"rev-vdW-DF2_zero_point_change_to_the_top_eV": -0.03, "rev-vdW-DF2_prefactor_over_the_top_at_300_°C_per_s": "6.7e+12", "log10_rate_constant_per_s": {"rev-vdW-DF2": [-3.5, -0.6, 1.4], "r²SCAN+rVV10": [-4.9, -1.8, 0.4], "optB88-vdW": [-3.3, -0.5, 1.5], "RPBE": [-3.9, -1.0, 1.1], "range": [1.6, 1.3, 1.1], "range_without_RPBE": [1.6, 1.3, 1.1]}}}, "in_rev-vdW-DF2": {"apart": {"CH2C(C)CH*": "C to 1 Mo and 2 Si; C to 1 Mo; C to 1 Mo and 1 Si; C to 1 Si", "CH*": "C to 1 Mo and 2 Si", "CH2CC*": "C to 1 Mo and 2 Si; C to 1 Mo and 1 Si; C to 1 Si"}, "along_the_path": {"before": {"eV_against_the_top_on_the_structures_mesh": -1.39, "parting_C2–C3_Å": 1.54, "bonded": "C to 1 Mo and 2 Si; C to 1 Mo and 1 Si; C to 2 Si; C to 1 Si"}, "top": {"eV_against_the_top_on_the_structures_mesh": 0.0, "parting_C2–C3_Å": 2.44, "bonded": "C to 1 Mo and 2 Si; C to 1 Mo and 1 Si; C to 2 Si; C to 1 Si"}, "after": {"eV_against_the_top_on_the_structures_mesh": -0.59, "parting_C2–C3_Å": 3.36, "bonded": "C to 1 Mo and 2 Si; C to 1 Mo and 1 Si; C to 3 Si; C to 1 Si"}}, "at_the_top": {"bonds_to_the_slab_Å": {"C1–Si(s)": [1.84, 1.88], "C1–Mo(s)": [2.31], "C2–Mo(s)": [2.17], "C2–Si(s)": [2.41], "C3–Si(s)": [1.81, 1.85], "C5–Si(s)": [1.98]}, "own_bonds_Å": {"C1–C2": 1.4, "C3–H4": 1.1, "C2–C5": 1.47, "C5–H6": 1.1, "C5–H7": 1.1}, "bader_charge_e": -3.72, "bader_charges_e": {"C1": -1.48, "C2": -0.25, "C3": -1.63, "H4": 0.04, "C5": -0.51, "H6": 0.06, "H7": 0.05}, "work_function_eV": {"clean": 4.58, "with_it": 4.35}, "d_band_centre_of_the_bonded_atoms_when_clean_eV": -0.28, "largest_move_of_a_slab_atom_Å": 0.63, "wavenumbers_cm-1": "366i 166 307 334 372 433 500 594 630 648 656 686 876 906 973 1038 1341 1382 2955 2999 3016", "structure_Å": "C1 0.00 0.00 0.62; C2 -0.05 -1.36 0.97; C3 2.39 -1.34 1.10; H4 3.21 -1.43 1.82; C5 -0.89 -2.26 1.77; H6 -0.40 -3.22 1.98; H7 -1.36 -1.84 2.68; Mo(s) -0.04 -1.42 -1.20; Si(s) -1.05 1.12 -0.40; Si(s) 1.84 0.24 0.30; Si(s) -1.88 -2.66 0.10; Si(s) 2.19 -2.43 -0.34"}}, "doubts": ["Some of these results are doubtful; see the notes after them."], "notes_on_the_results": {"doubts": ["CH2C(C)CH* moves an atom of the slab by 0.79 Å, so it doesn't simply lie on the face as that was cut.", "CH* moves distant atoms of the slab by up to 0.46 Å, so its energy may include a change of the face itself.", "The top moves distant atoms of the slab by up to 0.51 Å, so its energy may include a change of the face itself."]}, "run_times": ["a search for a fragment's poses with the learned potential PET-MAD (91 atoms): 526 s on 16 vCPUs (AMD EPYC).", "a search for a step's saddles with the learned potential PET-MAD (91 atoms): 747 s on 16 vCPUs (AMD EPYC).", "rev-vdW-DF2 search for a saddle and its ends in our DFT code, with the learned potential PET-MAD choosing the steps (91 atoms): 692 s on 16 vCPUs (AMD EPYC).", "rev-vdW-DF2 relaxation of a slab in our DFT code (84 atoms): 23 s on 16 vCPUs (AMD EPYC).", "rev-vdW-DF2 single point on a slab in our DFT code, with a search for lower electronic states, 3 runs (84 to 91 atoms): 16 to 202 s each on 16 vCPUs (AMD EPYC).", "r²SCAN+rVV10 single point on a slab in our DFT code, with a search for lower electronic states, 2 runs (84 to 91 atoms): 92 to 138 s each on 16 vCPUs (AMD EPYC).", "optB88-vdW single point on a slab in our DFT code, with a search for lower electronic states, 2 runs (84 to 91 atoms): 29 to 35 s each on 16 vCPUs (AMD EPYC).", "RPBE single point on a slab in our DFT code, with a search for lower electronic states, 2 runs (84 to 91 atoms): 31 to 41 s each on 16 vCPUs (AMD EPYC).", "searches for saddles and their ends with a learned potential, and not DFT (91 atoms): 26 s on one shared H100.", "rev-vdW-DF2 force constants of an adsorbate by finite differences in our DFT code, 2 runs (91 atoms): 184 to 461 s each on 16 vCPUs (AMD EPYC)."]}